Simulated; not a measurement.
{"formula": "IrSbSe4", "space_group": "C2/m", "property": "electronic permittivity and Born charges", "method": {"name": "HSE06 perturbation theory, with the ions held, on the structure from r²SCAN+rVV10", "program": "dft", "known_error": "In our tests of HSE06 on 19 crystals without moments, the electronic permittivity was typically 2% from the measured one, and at worst 35% too low."}, "notes": ["Those differ slightly, which adds to the error of any difference between the runs, and can by itself fail a check.", "The structure's stability wasn't tested in HSE06.", "The values leave out spin–orbit coupling.", "The remaining notes are on the crystal's structure and ground state.", "Without spin–orbit coupling, a narrow gap in r²SCAN+rVV10 of a compound of Sb, Te, Hg or Tl can be too wide as well as too narrow."], "caution": "Some of these results are doubtful; see the notes after them.", "values": {"electronic_permittivity": null, "refractive_index": null, "principal_refractive_indices": null, "birefringence": null, "reflectance_below_the_gap": null, "electronic_polarisability_Å3_per_formula_unit": null, "electronic_permittivity_tensor": null, "born_charges_e": null}, "structure": {"cell": {"a": 13.192, "b": 3.764, "c": 6.516, "beta": 117.69}, "sites": [["Ir", "2a", 0, 0, 0], ["Sb", "2d", 0, 0.5, 0.5], ["Se", "4i", 0.1271, 0, 0.8128], ["Se", "4i", 0.3846, 0, 0.742]], "relaxed_in": "r²SCAN+rVV10", "starting_structure": "a calculated one from the Alexandria database"}, "ground_state": {"method": "r²SCAN+rVV10", "program": "dft", "energy_above_hull_meV_per_atom": 0, "magnetic_order": "none"}, "notes_on_the_results": {"notes": ["The numbers that follow are only as calculated, and are too unsure to count as results. The response to a field didn't converge with the k-points of our usual mesh, and no finer one was run.", "Electronic permittivity ε∞, with the ions held: 12.49 along b, and from 7.36 to 13.33 in the plane of a and c, with a mean of 11.06. Well below the gap and above the vibrations, the mean gives a refractive index of 3.325, and the birefringence is 0.938. Light that passes straight through the layers has indices of 3.534 and 3.651, which differ by 0.117.", "Born charges in e, as means over directions: Ir −0.75 (principal values −2.77, 0.00 and +0.53), Sb +4.44 (principal values +1.49, +5.57 and +6.25), Se1 −1.40 (principal values −2.04, −1.41 and −0.74), Se2 −0.45 (principal values −1.35, −0.39 and +0.39).", "Where the gap without exact exchange is narrow or closed, as it is here, HSE06's electronic permittivity can be far off."]}, "run_times": {"this_property": ["HSE06 single point (6 atoms, 60 k-points): 16 s on 16 vCPUs (AMD EPYC).", "HSE06 DFPT permittivity and Born charges with their ground state (6 atoms, 60 k-points): 2.5 h on 16 vCPUs (AMD EPYC).", "r²SCAN DFPT permittivity and Born charges with their ground state (6 atoms, 60 k-points): 2.7 min on 4 vCPUs (AMD EPYC).", "r²SCAN DFPT permittivity and Born charges with their ground state (6 atoms, 160 k-points, 640-point k-mesh for the density and further k-points of its own for the field's response): 78 s on 16 vCPUs (AMD EPYC).", "Together these used 41 vCPU-hours."]}}